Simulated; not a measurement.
{"defect": "a dangling bond on Si, backed by two Si and one Ge (a model of the Pb1 centre)", "passivant": "F", "place": "1.0 Å into the Si₀.₅Ge₀.₅ from interface 1, strained Si₀.₅Ge₀.₅(001) under SiO₂", "stack": "SiO₂ on strained Si₀.₅Ge₀.₅(001)", "series": ["one dangling bond's passivants (at H109, a dangling bond on Si, backed by two Si and one Ge (a model of the Pb1 centre)) in a stack of SiO₂ on strained Si₀.₅Ge₀.₅(001), by the passivant", "F on the dangling bonds in a stack of SiO₂ on strained Si₀.₅Ge₀.₅(001)", "F, at the dangling bond that H109 leaves in a stack of SiO₂ on Si(001) (model 3), and in stacks of the same bonding, by the channel's share of Ge"], "model": "The clean cell has 208 atoms and is 10.9 × 10.9 Å in the plane. It repeats 18 Å of Si₀.₅Ge₀.₅ and 12 Å of amorphous SiO₂, with no vacuum. In the plane the Si₀.₅Ge₀.₅ has r²SCAN's lattice constant of Si (a = 5.444 Å). The alloy is ordered, but its atoms that bond to the film's anions are all Si, and so are those that bear H. Its band edges are those of a 16-atom cell, which in r²SCAN lay within 0.06 eV (about 10% of the gap) of the mean of six random 64-atom ones. The film is one small, fully bonded network of about 2.2 g/cm³, which stands in for the glass. The channel's atoms with one, two and three bonds to O number 2, 5 and 2 at interface 1, and 2, 5 and 0 at interface 2. The cell has the bonds of a model of SiO₂ on Si(001). That is one of 48 networks that were annealed by switching bonds under a model of springs, with six H atoms on chosen sorts of site. The learned potential PET-MAD relaxed the lowest, and r²SCAN chose among eight for a low energy, a clean gap, a small field in the channel and a usual density. The cell was aged until 47 anneals and pushes with PET-MAD proposed nothing that r²SCAN put 0.01 eV lower. r²SCAN then relaxed its atoms and its period. A real interface has many local structures, and this is only one. The disorder of so small a cell leaves a built-in field of about 0.5 V/nm in the film, in HSE06, which shifts its levels with depth.", "method": "Plane-wave PAW DFT in our DFT code, with waves that fade out about a cutoff of 510 eV and end at 561, the one k-point (¼, ¼, ¼) and 0.01 eV of Gaussian smearing. The meta-GGA r²SCAN and the screened hybrid HSE06 each relaxed all the atoms, at a fixed lattice. The learned potential PET-MAD, which knows no charge, relaxed 11 starts of the bare defect and 40 with the passivant, and proposed their forms. Rough neutral single points, and then the relaxed states' orbitals, suggested which charges could be stable with the Fermi level between about -1.6 and 2.5 eV on HSE06's scale below. No charge past ±4 was tried, nor past ±2 in a cell that differs from the clean one only by an O atom or an added H. r²SCAN relaxed the likeliest forms, and any that were built by rule, with the charge +1, 0 or −1 when bare and 0 with the passivant. In each charge that the passivated one held, it also relaxed any new form among the lowest two that another learned potential found from those forms and 32 or more distortions. For the passivated defect that search had two rounds, whose starts and forms are counted together, repeats included. The second had more and other distortions, and handed up to twice as many forms to r²SCAN. HSE06 relaxed the lowest of them, and further starts. Each charge's lowest state was then solved again with a free spin and a search for lower electronic states. A charge counts only if it stays at the defect, and its periodic images are removed by this study's own solution of Komsa and Pasquarello's model for layered dielectrics. The single points are only of the charges that HSE06 holds. So small a cell can't show a shallow level. A layer's band edges are calculated apart, in the same functional on a k-mesh, and lined up by the potential at its inner atoms. They are the bulk material's, and lack a thin layer's confinement, though a monolayer's are those of the lone sheet. A crystal's have r²SCAN's shift from spin–orbit coupling, which nothing else has, and a glass's lie in the tails of its bands. No energy has vibrations or temperature.", "known_errors": "Against 10 measured activation energies of H₂'s reaction with dangling bonds and of the H's loss, with zero-point terms, HSE06 was 0.35 eV off on average (16% of their size). That missed our marks, but beat predicting no change between like cases. The others' mean misses were: HISS 0.36 eV (17%), r²SCAN 0.39 eV (18%). At the Si and Ge of a channel, its barriers counted from H₂ in the gas were on average 0.33 eV too low (21%), and its energies to free an H atom 0.48 eV too high (18%). Some of the measured barriers count from H₂ dissolved in the oxide, which could move that first error by 0.1 eV (6%) either way. Those are all in Si, SiGe, SiC or SiO₂, and no other material's, passivant's or step's energy was checked. r²SCAN's anharmonic X–H stretches were on average 2.6% from 12 measured ones, some of them on free surfaces. That failed our check, as it did no better between like cases than predicting no change. Against 10 measured levels of dangling bonds at Si and SiC under SiO₂, HSE06 was 0.58 eV off on average (28% of the gap). That failed our check, as it did no better between like cases than predicting no change. On Si its +1/0 levels were on average 0.31 eV too low (28%), and its 0/−1 levels 0.13 eV too high (12%). On SiC those of a C adatom over a second-layer C, which may not be the measured centre, were 2.01 eV too high (62%). Against 46 measured levels of main-group defects in bulk crystals, placed in the middle of such stacks' channels, HSE06 gave a value for 43, and was 0.13 eV off on average (7% of the gap). That missed our marks, but beat predicting no change between like cases. Against 24 measured levels of transition metals placed likewise, HSE06 was 0.18 eV off on average (13% of the gap). That passed our check. Against 9 measured levels in insulators, which are less surely assigned, HSE06 gave a value for 7, and was 0.54 eV off on average (8% of the insulator's calculated gap), mostly too low. That missed our marks, but beat predicting no change between like cases. Against 36 measured valence offsets at insulators, HSE06 was 0.73 eV off on average (36% of their size), mostly too low. That missed our marks, but beat predicting no change between like cases. HSE06's isotropic hyperfine couplings were a median of 22% from 9 measured ones. That missed our marks, but beat predicting no change between like cases. This stack's HSE06 barrier for electrons from Si₀.₅Ge₀.₅ into amorphous SiO₂, as a mean over its interfaces, is 0.70 eV (23%) under one laboratory's measurement. A 4×4 k-mesh moved r²SCAN's formation energies of seven defects by up to 0.03 eV (about 1%) in a stack on Si that is 12 Å wide, and a Si vacancy's by 0.18 eV (about 5%) in one of 11 Å. The search for forms had one round unless the method says two, and it can miss a lower one, above all in a glass. After one round, a harder search put some charge over 0.1 eV lower in r²SCAN in 18 of 70 random defects, by 0.55 eV on average (19% of those formation energies) and up to 1.3. After two, a third round did so in 8 of 50 others, by 0.47 eV on average (23% of those formation energies) and up to 1.0. A state with fewer than two unpaired electrons had our DFT code's light search for lower electronic states, and its standard one lowered none of 180 such states. In 139 defects, VASP's r²SCAN levels on the same structures differed by 0.02 eV on average (0.8% of the first layer's HSE06 gap). In 73 cases drawn at random, a wider search from another seed found a passivated form over 0.1 eV lower in r²SCAN for 21, by up to 3.44 eV (74% of its binding energy). In 69 cases, VASP's r²SCAN binding energy on the same structures differed by 0.03 eV on average (0.5%).", "notes": ["The stack was built round an H atom at this site, so a larger passivant may have less room than one that was there as the insulator grew.", "In each charge the search preferred forms in which the passivant stays as a cap on that atom. One with other bonds can be lower.", "The lone interstitial: In HSE06's charge +1 it brings the new bonds Si55–F209 and Si64–F209. In HSE06's charge −1 it brings the new bond Si55–F209.", "Bare: At a level outside the gap of Si₀.₅Ge₀.₅, one of the two charges would in time give its carrier to those bands. It stays at the defect here, since this thin cell's gap is wider or its own atoms hold it.", "With the passivant: No other charge was run, as no form had an orbital at the defect that could take one in that range. This cell can't show a shallow level."], "conventions": "Edges, levels and orbitals count from each functional's own valence edge of Si₀.₅Ge₀.₅, where that layer comes nearest to the bare defect, though a lone interstitial inside that layer counts from the edge at its own place. A built-in field makes that edge vary with depth, which moves any energy that changes the charge. A binding energy is what it takes to remove the passivant, and a reaction energy is negative where passivation gives energy off. An energy at an edge or at mid-gap has the Fermi level there in Si₀.₅Ge₀.₅, and each defect in its lowest held charge. Atoms keep their numbers in the clean stack, added ones follow those, and z runs across the layers. Each near atom is at its periodic image nearest the defect, so a bond may cross the cell's edge. An IAO charge is an atom's charge in our DFT code's intrinsic atomic orbitals.", "band_edges_eV": {"HSE06": {"Si₀.₅Ge₀.₅": {"valence": 0.0, "conduction": 0.74}, "amorphous SiO₂": {"valence": -3.99, "conduction": 3.48}}, "HISS": {"Si₀.₅Ge₀.₅": {"valence": 0.0, "conduction": 0.98}, "amorphous SiO₂": {"valence": -4.53, "conduction": 4.01}}, "TASK": {"Si₀.₅Ge₀.₅": {"valence": 0.0, "conduction": 0.72}, "amorphous SiO₂": {"valence": -3.8, "conduction": 4.69}}, "r²SCAN": {"Si₀.₅Ge₀.₅": {"valence": 0.0, "conduction": 0.42}, "amorphous SiO₂": {"valence": -3.37, "conduction": 2.99}}, "G₀W₀ from HSE06, in the bulk crystal, on HSE06's scale, with no like correction to the defect's levels": {"known_error": "G₀W₀'s edges aren't shown to be better than the hybrids'. It has no vertex terms or vibrations, its gap of Si is 1.41 eV, or 26% over the 1.12 measured at room temperature, and a start from r²SCAN made seven crystals' gaps 6 to 15% narrower.", "Si₀.₅Ge₀.₅": {"valence": -0.55, "conduction": 0.43}}}, "binding_energy_eV": {"against a free F atom": {"with both in charge 0": {"HSE06": 5.35, "HISS": 5.46, "r²SCAN": 5.5}, "at the valence edge": {"HSE06": 5.35, "HISS": 5.46, "r²SCAN": 5.5}, "at mid-gap": {"HSE06": 5.35, "HISS": 5.46, "r²SCAN": 5.5}, "at the conduction edge": {"HSE06": 5.12, "HISS": 5.29, "r²SCAN": 5.39}}, "against interstitial F, as found at one place 8.4 Å into the Si₀.₅Ge₀.₅": {"at the valence edge, where HSE06 gives that the charge +1": {"HSE06": 2.49, "r²SCAN": 2.62}, "at mid-gap, where HSE06 gives that the charge −1": {"HSE06": 2.84, "r²SCAN": 2.68}, "at the conduction edge, where HSE06 gives that the charge −1": {"HSE06": 2.24, "r²SCAN": 2.36}}}, "reaction_energy_at_mid-gap_eV": {"exchanging atoms with F₂ molecules": {"HSE06": -4.57, "HISS": -4.81, "r²SCAN": -4.65}, "from HF, giving off 1/2 H₂": {"HSE06": -1.66, "HISS": -1.77, "r²SCAN": -1.83}}, "effect on the gap of Si₀.₅Ge₀.₅": {"bare, it has a deep level in the gap; with the passivant, it is neutral across the gap": ["HSE06", "HISS", "r²SCAN"]}, "lowest_held_charges_as_the_Fermi_level_rises_through_that_gap": {"bare": {"HSE06": ["0", "−1"], "HISS": ["0", "−1"], "TASK": ["0", "−1"], "r²SCAN": ["0", "−1"]}, "passivated": {"HSE06": ["0"], "HISS": ["0"], "r²SCAN": ["0"]}}, "charge_transition_levels_eV": {"bare": {"+1/0": {"HSE06": -0.35, "HISS": -0.29, "TASK": -0.63}, "0/−1": {"HSE06": 0.51, "HISS": 0.82, "TASK": 0.38, "r²SCAN": 0.31}}, "passivated": "No deep level was found."}, "agreement_of_the_functionals": {"spread_of_the_binding_energy_at_mid-gap": "0.15 eV, or 3% of HSE06's binding energy", "all_give_the_reaction_with_the_elements_one_sign": true, "all_give_one_effect_on_the_gap": true}, "bare_at_mid-gap_in_HSE06": [{"charge": "0", "net_spin_moment_mu_B": 1, "atoms": [{"atom": "Si102", "bonds_angstrom": {"Si94": 2.312, "Si97": 2.328, "Ge91": 2.353}, "bond_angles_degrees": [107.2, 108.8, 113.3], "iao_charge": -0.09, "iao_charge_in_the_clean_stack": 0.01}], "largest_move_of_a_host_atom_angstrom": {"within 5 Å": 0.11, "beyond": 0.06}, "hirshfeld_spins": {"Si102": 0.57}, "hyperfine_couplings_MHz": [{"atom": "Si102", "isotope": "Si-29", "isotropic": -333.9, "principal_values": [-476.5, -263.2, -261.9]}, {"atom": "Si81", "isotope": "Si-29", "isotropic": -32.0, "principal_values": [-42.5, -27.6, -25.9]}, {"atom": "Si97", "isotope": "Si-29", "isotropic": -15.4, "principal_values": [-22.3, -13.2, -10.9]}, {"atom": "Ge86", "isotope": "Ge-73", "isotropic": -9.3, "principal_values": [-13.8, -7.2, -6.8]}], "localised_orbitals": [{"eV": -0.68, "spin": "up", "filling": 1.0, "share_on_the_near_atoms": 0.52, "largest_shares": {"Si102": 0.24, "Si81": 0.05, "Ge91": 0.05, "Ge86": 0.04}}, {"eV": 0.91, "spin": "down", "filling": 0.0, "share_on_the_near_atoms": 0.73, "largest_shares": {"Si102": 0.39}}], "included_correction_for_periodic_images_eV": 0.0}], "passivated_in_HSE06": [{"charge": "0", "net_spin_moment_mu_B": 0, "atoms": [{"atom": "F209", "bonds_angstrom": {"Si102": 1.611}, "iao_charge": -0.54}, {"atom": "Si102", "bonds_angstrom": {"F209": 1.611, "Si97": 2.33, "Si94": 2.334, "Ge91": 2.365}, "bond_angles_degrees": [94.4, 110.5, 110.6, 111.6, 112.5, 116.2], "iao_charge": 0.54, "iao_charge_in_the_clean_stack": 0.01}], "new_bonds_angstrom": {"Si102–F209": 1.61}, "largest_move_of_a_host_atom_angstrom": {"within 5 Å": 0.13, "beyond": 0.03}, "included_correction_for_periodic_images_eV": 0.0, "near_atoms_angstrom": {"F209": [-0.15, 0.17, 0.77], "Si102": [0.15, -0.17, -0.77], "Si97": [1.77, -1.78, -0.29], "Ge91": [1.12, 1.67, -1.89], "Si94": [-1.63, -1.03, -2.01], "O197": [1.26, -2.48, 1.07], "O152": [-2.52, 0.81, 1.41], "O191": [-0.41, 2.75, 1.48], "O108": [3.24, -1.1, -0.3], "Si125": [-1.97, 2.32, 1.67], "O171": [-3.19, -1.69, 0.73], "Si138": [0.95, -2.45, 2.65], "Si101": [-2.68, -2.53, -0.56], "O177": [1.58, -1.09, 3.21], "O107": [2.05, -2.94, -1.38], "Si123": [-3.7, -0.3, 1.39], "O173": [-0.64, -2.52, 3.01], "Si81": [2.48, 0.37, -3.33], "Ge86": [-0.37, -2.44, -3.46]}}], "run_times": ["r²SCAN relaxation in our DFT code, 41 runs (207 to 209 atoms): 57 to 904 s each on 16 vCPUs (AMD EPYC, AMD EPYC 9755, Intel Xeon, Intel Xeon 6975P-C).", "search of the defect's forms with the learned potential PET-MAD, 5 runs (207 to 209 atoms): 210 to 326 s each on 16 vCPUs (AMD EPYC).", "r²SCAN single point with a search for lower states in our DFT code, 10 runs (207 to 209 atoms): 113 to 389 s each on 16 vCPUs (AMD EPYC, Intel Xeon, Intel Xeon 6975P-C).", "r²SCAN rough single points on the proposed forms in our DFT code, 7 runs (207 to 209 atoms): 76 to 231 s each on 16 vCPUs (AMD EPYC, AMD EPYC 9755, Intel Xeon).", "HSE06 relaxation in our DFT code, 8 runs (208 to 209 atoms): 239 to 5,089 s each on 16 vCPUs (AMD EPYC, AMD EPYC 9755, Intel Xeon, Intel Xeon 6975P-C).", "HSE06 single point with a search for lower states in our DFT code, 4 runs (207 to 208 atoms): 31 to 36 s each on one H200.", "HSE06 relaxation in our DFT code, 3 runs (207 atoms): 16 to 21 s each on one H200.", "HISS single point with a search for lower states in our DFT code, 3 runs (207 atoms): 48 to 68 s each on one H200.", "HISS single point with a search for lower states in our DFT code, 2 runs (208 atoms): 52 to 64 s each on one H100.", "TASK single point with a search for lower states in our DFT code, 4 runs (207 to 208 atoms): 99 to 249 s each on 16 vCPUs (AMD EPYC).", "r²SCAN relaxation in our DFT code, 2 runs (208 atoms): 12 to 15 s each on one H100.", "relaxations with a learned potential, and not DFT, 8 runs (208 to 209 atoms): 4 to 9 s each on one shared H100.", "r²SCAN single point with a search for lower states in our DFT code (208 atoms): 12 s on one H100.", "HSE06 relaxation in our DFT code (208 atoms): 17 s on one H100.", "HSE06 single point with a search for lower states in our DFT code (208 atoms): 43 s on one H100.", "HSE06 single point with a search for lower states in our DFT code, 3 runs (209 atoms): 578 to 1,014 s each on 32 vCPUs (AMD EPYC, Intel Xeon)."]}